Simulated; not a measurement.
{"formula": "Al3BC3", "space_group": "P6_3cm", "property": "relaxed structure and formation energy", "method": {"name": "r²SCAN", "program": "dft", "known_error": "On alloys and other crystals with few anions or none in our tests, it missed measured formation enthalpies by 0.05 eV per atom and volumes by 1.5% on average. Its competing phases and elements may have used any of our builds. Put on one zero, their energies agreed within 0.13 meV per atom in nine of ten, but about one magnetic run in fifty ended in another state."}, "notes": ["A learned potential took the relaxation's first steps, and DFT finished it. No distortion of lower symmetry was looked for, except any that an order of spins or orbitals brings, so the crystal may be unstable against one.", "The hull is built from a list of measured and predicted phases of these elements, in the same method. Most of those were relaxed by a learned potential and then loosely by DFT, which in a few left the potential's cell as it was.", "A label such as Al1 counts that element's sites, in the structure's order.", "The formation energy is relative to fcc Al, α-rhombohedral B and graphite.", "The relaxed crystal is itself among the listed phases, one from the Materials Project.", "The gap in r²SCAN is typically 20 to 30% too narrow, by our tests."], "structure": {"cell": {"a": 5.901, "c": 15.854}, "sites": [["Al", "2a", 0, 0, 0], ["Al", "4b", "1/3", "2/3", 0.0288], ["Al", "6c", 0.3201, 0, 0.1442], ["Al", "6c", 0.3474, 0, 0.8894], ["B", "2a", 0, 0, 0.2767], ["B", "4b", "1/3", "2/3", 0.2608], ["C", "2a", 0, 0, 0.186], ["C", "2a", 0, 0, 0.3665], ["C", "4b", "1/3", "2/3", 0.1702], ["C", "4b", "1/3", "2/3", 0.3512], ["C", "6c", 0.3331, 0, 0.0169]], "relaxed_in": "r²SCAN", "before_relaxation": {"source": "a calculated one from the Alexandria database", "space_group": "P6_3cm", "cell": {"a": 5.931, "c": 15.95}, "sites": [["Al", "2a", 0, 0, 0], ["Al", "4b", "1/3", "2/3", 0.0281], ["Al", "6c", 0.3202, 0, 0.144], ["Al", "6c", 0.3474, 0, 0.8891], ["B", "2a", 0, 0, 0.2763], ["B", "4b", "1/3", "2/3", 0.2606], ["C", "2a", 0, 0, 0.1857], ["C", "2a", 0, 0, 0.3661], ["C", "4b", "1/3", "2/3", 0.1701], ["C", "4b", "1/3", "2/3", 0.351], ["C", "6c", 0.3331, 0, 0.0166]]}}, "values": {"formation_energy_eV_per_atom": -0.219, "energy_above_hull_meV_per_atom": 0, "cohesive_energy_eV_per_atom": 5.91, "band_gap_eV": 2.09, "gap_is_direct": false, "least_direct_gap_eV": 2.6, "density_g_per_cm3": 2.66, "volume_Å3_per_atom": 11.38, "magnetic_order": "none", "dimensions_of_bonding": 3, "is_polar": true, "nearest_neighbours_Å": {"B–C": 1.42, "Al–C": 1.98}, "neighbours": {"Al1": "4 C (3 at 1.98 and 1 at 2.12 Å) and 3 Al at 2.70 Å [AlC₄, with angles of 98 and 118°]", "Al2": "5 C (3 at 1.98, 1 at 2.24 and 1 at 2.81 Å) and 3 Al at 2.72 Å [distorted AlC₅ trigonal bipyramid]", "Al3": "4 C (1 at 2.00, 1 at 2.02 and 2 at 2.05 Å), 2 Al at 2.72 Å and 2 B at 2.73 Å [1 more B at 2.82 Å]", "Al4": "4 C (3 at 2.02 and 1 at 2.08 Å) and 1 Al at 2.70 Å [AlC₄ tetrahedron, angles 98 to 115°]", "B1 and B2": "2 C at 1.42 to 1.44 Å (180° apart)", "C1": "1 B at 1.44 Å and 3 Al at 2.00 Å", "C2 and C3": "1 B at 1.42 to 1.44 Å and 4 Al at 2.05 to 2.24 Å", "C4": "1 B at 1.43 Å and 4 Al (3 at 2.02 and 1 at 2.81 Å)", "C5": "5 Al (3 at 1.98 and 2 at 2.02 Å)"}, "shortest_distances_of_other_pairs_Å": {"Al–B": 2.72}, "lowest_mixture_of_other_formulas": [{"formula": "Al4C3", "space_group": "R-3m", "share_of_atoms": 0.75, "formation_energy_eV_per_atom": -0.22, "structure_is_from": "the Materials Project"}, {"formula": "B4C", "space_group": "Cm", "share_of_atoms": 0.179, "formation_energy_eV_per_atom": -0.127, "structure_is_from": "the Materials Project"}, {"formula": "C", "share_of_atoms": 0.071}], "energy_above_that_mixture_meV_per_atom": -31}, "measured": ["Measured on Al3BC3 (phase not stated): density 2.58 g/cm³ (ceramic)."], "notes_on_the_results": {"notes": ["Through its 4 to 5 C, each Al shares edges with 2 to 6 Al, and corners with 6 to 9 Al (Al–C–Al 96 to 180°). That count leaves out B.", "Another structure of this formula, one from the Materials Project in space group P6_3/mmc, lies 6 meV per atom above the crystal.", "No moments survive from a start with parallel spins.", "The band gap is indirect, from Γ to M. The least direct gap lies at a point near k = (0.29, 0.1, 0). Here k is in the reciprocal axes of the conventional cell."]}, "run_times": {"relaxation_and_ground_state": ["The learned potential PET-MAD, first guess at the structure, which DFT may not use (42 atoms): 16 s on 4 vCPUs (AMD EPYC).", "r²SCAN single point (42 atoms, 32 k-points, spin-polarised): 22 s on 4 vCPUs (AMD EPYC).", "r²SCAN single point (42 atoms, 147 k-points): 12 s on 16 vCPUs (AMD EPYC).", "r²SCAN relaxation (42 atoms, 32 k-points, 6 steps): 10 s on 16 vCPUs (AMD EPYC).", "r²SCAN single point with band energies, 3 runs (42 atoms, 32 k-points): from 10 s (bands at 16 k-points) to 30 s (bands at 41 k-points) on 16 vCPUs (AMD EPYC), summing to 55 s.", "Together these used 23 vCPU-minutes."]}}